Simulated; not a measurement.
{"formula": "KNdS2", "space_group": "R-3m", "property": "point defect", "of": {"defect": "Pm on Nd's site"}, "method": {"name": "HSE06 supercell at one k-point, with the atoms held where r²SCAN+rVV10 left them after a search in PBEsol, and corrected for its size, with the 4f electrons of Pm held in the core, as many as Pm³⁺ has", "program": "VASP 6.6.1, with our DFT code for the band gap and the permittivities, and pydefect 0.10.1 for the correction", "known_error": "This sort of defect wasn't checked systematically, but donors' levels deeper than 0.1 eV were 0.3 eV from measured ones on average, and anion vacancies' 0.5 eV; any level at which the 4f shell of Pm gains or loses an electron is missing, and so is any charge that needs one; it binds localised holes less deeply than our study in r²SCAN, by up to 2 eV in the widest gaps."}, "notes": ["Charges from +2 to −2 were calculated, in a supercell of 48 atoms whose images lie 11.3 Å apart. There, at one mean-value k-point, away from Γ, VASP relaxed 15 defect structures with PBEsol, and then, with r²SCAN+rVV10, the best at each charge that the defect held. A relaxation stops, often at its first step in the second functional, once it is predicted to gain under 4 meV more in the first or 8 meV in the second, and that gain is counted. One that runs out of steps may have up to 50 meV left. The size correction (after Kumagai and Oba) uses a static permittivity of 7.2 to 14.5 by axis.", "An electron that might trap itself beside it wasn't sought. This Pm has no valence electron left to give once the defect's charge is 0, so at +2 the further holes are on the host's atoms. Only the nearest neighbours are listed, so longer bonds may be left out.", "The remaining notes are on the crystal's structure and ground state.", "Nd is calculated as trivalent, with its 4f electrons held in the core, so their moment and levels are left out. Its PAW file is pslibrary's, regenerated with an added f projector that was set by agreement with VASP.", "The gap in r²SCAN+rVV10 is usually too narrow, but the 4f levels that are left out, above all Pr's and Tb's, can really lie inside a wide gap, and make the real one narrower still."], "caution": "Some of these results are doubtful; see the notes after them.", "values": {"host_band_gap_eV": 3.13, "stable_charges": [2, 0], "transition_levels": [{"charges": "+2/0", "above_valence_band_eV": 0.04, "below_conduction_band_eV": 3.09}]}, "structure": {"cell": {"a": 4.17, "c": 21.857}, "sites": [["K", "3a", 0, 0, 0], ["Nd", "3b", 0, 0, 0.5], ["S", "6c", 0, 0, 0.237]], "relaxed_in": "r²SCAN+rVV10", "starting_structure": "a measured one from the Crystallography Open Database"}, "ground_state": {"method": "r²SCAN+rVV10", "program": "our DFT code", "energy_above_hull_meV_per_atom": 0, "magnetic_order_without_4f_moments": "none"}, "notes_on_the_results": {"notes": ["VASP then ran HSE06 on three of the defect's structures and on the perfect cell, with the atoms held. Those are the states that were stable in r²SCAN or might become so, and the hybrid hasn't tested any other charge. The valence-band top is the perfect cell's highest level, moved by r²SCAN's step from its k-point to the true top, and the gap of 3.1 eV is HSE06's by our DFT code. The 4f electrons of Nd are held in the core, so any band edge, level or trapping that they would bring is left out.", "As the Fermi level rises through the gap, the defect's charge goes from +2 to 0. (+2/0) lies 0.04 eV above the valence-band top and 3.09 eV below the conduction-band bottom. It takes more than one electron at once (negative U), and there the charge +1 lies 0.24 eV higher. No negative state was found to be stable in the gap.", "Counting from the valence-band top, the study from r²SCAN+rVV10's energies, in the same gap, has (+1/0) at 0.04 eV. That study's energy at a charge of +1 isn't plain r²SCAN's, whose self-interaction tends to spread a carrier. The trapped hole's energy is taken from its orbital, as calculated in the same structure without that carrier.", "At a charge of 0, it has 6 S at 2.84 Å, where Nd had 6 S at 2.86 Å. At a charge of +2, it has 6 S at 2.67 to 2.84 Å, where Nd had 6 S at 2.86 Å, and lies 0.5 Å off the site, and 2 S atoms have moved 0.9 Å off their sites, and two S have formed a bond of 2.16 Å.", "The 4f electrons of Pm are held in the core, so any band edge, level or trapping that they would bring is left out. That near the valence-band top, and at so high a charge, (+2/0) may not lie in the gap at all, given the error of the correction for the cell's size.", "HSE06 often makes so wide a gap too narrow, by a few tenths of an eV or, in the widest, by over 2 eV, so levels may lie further from one edge or both than is given, and one just inside the true gap may be missed.", "The remaining notes are on the crystal's structure and ground state.", "Learned potentials relaxed some other structures of this formula and put them higher, and DFT didn't calculate them, so one may still be lower."]}, "run_times": {"this_property": ["Our DFT code, r²SCAN single point, 2 runs (4 atoms): 9 s (108 k-points) and 13 s (392 k-points) on 4 vCPUs (Intel Xeon).", "Our DFT code, r²SCAN single point with band energies, 3 runs (4 atoms): from 6 s (108 k-points, bands at 8 k-points) to 12 s (196 k-points, bands at 4 k-points) on 4 vCPUs (Intel Xeon), summing to 28 s.", "Our DFT code, HSE06 single point (4 atoms, 108 k-points): 22 s on 16 vCPUs (Intel Xeon).", "Our DFT code, r²SCAN DFPT Γ-point phonons, permittivity and Born charges with their ground state (4 atoms, 108 k-points, 144-point k-mesh for the field's response in a reduced basis, 400-point k-mesh for the sum of the electric susceptibility): 4.4 min on 4 vCPUs (Intel Xeon).", "pydefect, finite-size charge corrections, 19 runs: 2 to 5 s each on 4 vCPUs, summing to 59 s.", "Its runs, timed or not, include those on the perfect crystal, and the semilocal search for the defect's structures."]}}